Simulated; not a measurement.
{"formula": "Rb3AlS3", "space_group": "C2/m", "property": "relaxed structure and formation energy", "method": {"name": "r²SCAN+rVV10", "program": "dft"}, "notes": ["A learned potential took the relaxation's first steps, and DFT finished it. No distortion of lower symmetry was looked for, except any that an order of spins or orbitals brings, so the crystal may be unstable against one.", "The hull is built from a list of measured and predicted phases of these elements, in the same method. Most of those were relaxed by a learned potential and then loosely by DFT, which in a few left the potential's cell as it was.", "A label such as Rb1 counts that element's sites, in the structure's order.", "The formation energy is relative to bcc Rb, fcc Al and orthorhombic S₈.", "Our list of phases has no other structure of this formula, so none was compared.", "The gap in r²SCAN+rVV10 is typically 20 to 30% too narrow, by our tests."], "structure": {"cell": {"a": 8.707, "b": 13.052, "c": 7.788, "beta": 103.65}, "sites": [["Rb", "4g", 0, 0.1789, 0], ["Rb", "4h", 0, 0.2599, 0.5], ["Rb", "4i", 0.3866, 0, 0.1472], ["Al", "4i", 0.1611, 0, 0.6476], ["S", "4i", 0.1028, 0, 0.3416], ["S", "8j", 0.2141, 0.3599, 0.2284]], "relaxed_in": "r²SCAN+rVV10", "before_relaxation": {"source": "a calculated one, made by putting other elements into a structure from the Materials Project or the Crystallography Open Database and relaxing it with the learned potential PET-OMat", "space_group": "C2/m", "cell": {"a": 8.762, "b": 13.435, "c": 7.967, "beta": 103.8}, "sites": [["Rb", "4g", 0, 0.1828, 0], ["Rb", "4h", 0, 0.2552, 0.5], ["Rb", "4i", 0.3861, 0, 0.1467], ["Al", "4i", 0.1602, 0, 0.6475], ["S", "4i", 0.1041, 0, 0.3452], ["S", "8j", 0.2146, 0.3627, 0.2297]]}}, "values": {"formation_energy_eV_per_atom": -1.49, "energy_above_hull_meV_per_atom": 0, "cohesive_energy_eV_per_atom": 3.7, "band_gap_eV": 3.21, "gap_is_direct": false, "least_direct_gap_eV": 3.24, "density_g_per_cm3": 2.93, "volume_Å3_per_atom": 30.72, "magnetic_order": "none", "dimensions_of_bonding": 3, "is_polar": false, "nearest_neighbours_Å": {"Al–S": 2.23, "Rb–S": 3.19}, "neighbours": {"Rb1": "6 S (2 at 3.26, 2 at 3.42 and 2 at 3.49 Å)", "Rb2": "6 S (2 at 3.26, 2 at 3.39 and 2 at 3.79 Å) and 2 Al at 3.75 Å", "Rb3": "5 S (1 at 3.19, 2 at 3.32 and 2 at 3.39 Å) and 1 Rb at 3.36 Å", "Al": "4 S (2 at 2.23 and 2 at 2.32 Å) [AlS₄ tetrahedron, angles 93 to 114°]", "S1": "2 Al at 2.32 Å (87° apart) and 5 Rb (1 at 3.19, 2 at 3.49 and 2 at 3.79 Å)", "S2": "1 Al at 2.23 Å and 6 Rb at 3.26 to 3.42 Å"}, "shortest_distances_of_other_pairs_Å": {"Al–Al": 3.18}, "lowest_mixture_of_other_formulas": [{"formula": "Rb4Al2S5", "space_group": "Pna2_1", "share_of_atoms": 0.786, "formation_energy_eV_per_atom": -1.511, "structure_is_from": "the Materials Project"}, {"formula": "Rb2S", "space_group": "Fm-3m", "share_of_atoms": 0.214, "formation_energy_eV_per_atom": -1.227, "structure_is_from": "the Materials Project"}], "energy_above_that_mixture_meV_per_atom": -39}, "notes_on_the_results": {"notes": ["Through its 4 S, Al shares an edge with 1 Al. That count leaves out Rb.", "The relaxed crystal is itself among the listed phases, one built by analogy with a form of Rb₃InS₃.", "No moments survive from a start with parallel spins.", "The band gap is indirect, from the zone-boundary point k = (0, 1, 0) to Γ. The least direct gap lies at Γ. Here k is in the reciprocal axes of the conventional cell."], "on_the_method": {"known_error": "On compounds with a large volume per atom in our tests, it missed measured formation enthalpies by 0.06 eV per atom and volumes by 1.7% on average. Its competing phases and elements may have used any of our builds. Put on one zero, their energies agreed within 0.13 meV per atom in nine of ten, but about one magnetic run in fifty ended in another state."}}, "run_times": {"relaxation_and_ground_state": ["The learned potential PET-MAD, first guess at the structure, which DFT may not use (14 atoms): 11 s on 4 vCPUs (AMD EPYC).", "r²SCAN+rVV10 single point (14 atoms, 3×3×3 k-mesh, spin-polarised): 15 s on 4 vCPUs (AMD EPYC).", "r²SCAN+rVV10 single point (14 atoms, 96 k-points): 8 s on 16 vCPUs (AMD EPYC).", "r²SCAN+rVV10 relaxation (14 atoms, 3×3×3 k-mesh, 5 steps): 8 s on 16 vCPUs (AMD EPYC).", "r²SCAN+rVV10 single point with band energies (14 atoms, 3×3×3 k-mesh, bands at 44 k-points): 7 s on 16 vCPUs (AMD EPYC).", "r²SCAN+rVV10 single point with band energies (14 atoms, 3×3×3 k-mesh, bands at 10 k-points): 10 s on 4 vCPUs (AMD EPYC).", "Together these used 8.5 vCPU-minutes."]}}